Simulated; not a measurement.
{"formula": "K2CmF7", "space_group": "C2/c", "property": "magnetic ground state among collinear orders", "method": {"name": "r²SCAN", "program": "dft", "known_error": "On compounds of Ce, Yb and the actinides in our tests, it told rightly whether a magnet has a net moment or is an antiferromagnet in 29 of 41, and gave moments to 30 of 43 that have no magnetic order."}, "notes": ["The moments are spins alone, and a site's is that within a sphere whose radius is about 0.4 of its atom's shortest bond.", "A label such as F1 counts that element's sites, in the structure's order.", "The values with spin–orbit coupling rest on a further run, with no atom moved and the spins started along c. All the others leave it out.", "Nearly all the compounds of Cm from which the hull is built are copies of like elements' compounds, so a missing competing phase is likelier than usual.", "A partly filled 5f shell has several states in r²SCAN, and a calculation can end in one that is up to 0.1 eV per atom above the lowest, with another gap and another ranking of the magnetic orders.", "The moments on curium are the spins alone, without the orbital moment, which opposes the spin and is usually as large or larger. The real moments on curium, and their order, may be quite different, or they may vanish.", "r²SCAN puts the filled 5f levels of curium too high and the empty ones too low, so the real gap may be much wider than r²SCAN's, as it was by 1.5 to 2 eV in our tests of three dioxides."], "caution": "Some of these results are doubtful; see the notes after them.", "structure": {"cell": {"a": 13.659, "b": 6.647, "c": 8.009, "beta": 125.49}, "sites": [["K", "8f", 0.1728, 0.0126, 0.2376], ["Cm", "4e", 0, 0.5202, 0.25], ["F", "4e", 0, 0.8448, 0.25], ["F", "8f", 0.0774, 0.3673, 0.0719], ["F", "8f", 0.1101, 0.2585, 0.4342], ["F", "8f", 0.1821, 0.4003, 0.8732]], "relaxed_in": "r²SCAN", "starting_structure": "a guess, made by putting other elements into another crystal's structure, with its cell estimated from like compounds, by learned potentials and a fit to DFT's volumes"}, "values": {"magnetic_order": "ferromagnetic", "kind_of_order_is_decided_in_this_method": true, "net_moment_μB_per_formula_unit": 5.0, "magnetisation_T": 0.39, "site_moments_μB": {"Cm": 5.12, "F1": -0.15, "F2": -0.05, "F3": -0.05, "F4": -0.13}, "with_spin_orbit": {"sizes_of_spin_moments_μB": {"Cm": 4.81}, "net_spin_moment_μB_per_formula_unit": 4.81}, "without_it_on_the_same_k_points": {"sizes_of_spin_moments_μB": {"Cm": 5.12}, "net_spin_moment_μB_per_formula_unit": 5.0}, "list_of_orders": [{"order": "parallel spins", "energy_meV_per_magnetic_atom": 0}, {"order": "spins opposed in none of the Cm–Cm pairs at 4.01 Å, half at 6.34 Å and none at 6.65 Å", "energy_meV_per_magnetic_atom": 3.2}, {"order": "spins opposed in none of the Cm–Cm pairs at 4.01 Å, all at 6.34 Å and none at 6.65 Å", "energy_meV_per_magnetic_atom": 6.4}, {"order": "spins opposed in half of the Cm–Cm pairs at 4.01 Å, half at 6.34 Å and none at 6.65 Å", "energy_meV_per_magnetic_atom": 8.2}, {"order": "spins opposed in all of the Cm–Cm pairs at 4.01 Å, none at 6.34 Å and none at 6.65 Å", "energy_meV_per_magnetic_atom": 10.2}]}, "ground_state": {"method": "r²SCAN", "program": "dft", "energy_above_hull_meV_per_atom": 53}, "notes_on_the_results": {"notes": ["By their coarse meshes of k-points, the list's energies can be several meV off.", "This is the lowest state found from ten collinear starts. The list's distances and energies, per Cm, are from rougher runs with fewer k-points, on the structure relaxed from parallel spins. With the full k-points, and relaxed only where that promised a gain, the best other state of short period (spins opposed in none of the pairs at 4.01 Å, all at 6.34 Å and none at 6.65 Å) lies 6.4 meV per Cm higher. An order that turns over less often, as with two layers up and two down, or unevenly, as with one spin in four, lies closer to parallel spins, at +3.2 meV per Cm with the full k-points, but isn't counted as the best other state. The list leaves out further states, from +11.4 up."]}}